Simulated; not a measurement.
{"formula": "Ca2CoZnC", "space_group": "P4/mmm", "property": "electric field gradients and quadrupole couplings", "method": {"name": "r²SCAN", "program": "dft", "known_error": "In our tests on 74 crystals, none a known magnet or with a U, 83 quadrupole couplings lay typically 10% from the measured ones, but small ones can be far off, and in four salts with nearly degenerate d orbitals Fe's Mössbauer splittings were mostly 1.6 to 3 times too large."}, "notes": ["The gradients are for atoms at rest. Vzz is the tensor's principal value of largest size. A coupling is the size of eQVzz/h, for the isotope's tabulated quadrupole moment Q (Stone, IAEA, INDC(NDS)-0833, 2021).", "The gradients are those of the magnetic state, whose order, uneven filling of the orbitals or slight distortion can give a site a gradient or an asymmetry that the structure's symmetry forbids. Where it makes a site's atoms differ, the largest is given. An NQR line leaves out the hyperfine field of that order, which would split it.", "The remaining notes are on the crystal's structure and ground state.", "r²SCAN puts the magnetic metals Cr, Fe and Co too low in energy beside many of their compounds, so one that has been made can seem unstable, most of all where that element is among its competing phases.", "r²SCAN can give a metal moments that are too large, or that the real one lacks, and can choose the wrong order."], "caution": "Some of these results are doubtful; see the notes after them.", "structure": {"cell": {"a": 5.1, "c": 3.618}, "sites": [["Ca", "2e", 0, 0.5, 0.5], ["Co", "1a", 0, 0, 0], ["Zn", "1c", 0.5, 0.5, 0], ["C", "1b", 0, 0, 0.5]], "relaxed_in": "r²SCAN", "starting_structure": "a calculated one from the Alexandria database"}, "values": {"sites": {"Ca": {"Vzz_1e21_V_per_m2": -5.94, "asymmetry": 0.0, "isotope": "43Ca", "quadrupole_coupling_size_MHz": 5.86, "highest_NQR_line_MHz": 1.26}, "Co": {"Vzz_1e21_V_per_m2": -9.75, "asymmetry": 0.02, "Vzz_axis": "along c (towards a neighbouring C)", "isotope": "59Co", "quadrupole_coupling_size_MHz": 99.0, "highest_NQR_line_MHz": 21.2}, "Zn": {"Vzz_1e21_V_per_m2": -3.5, "asymmetry": 0.06, "isotope": "67Zn", "quadrupole_coupling_size_MHz": 10.3, "highest_NQR_line_MHz": 3.1}, "C": {"Vzz_1e21_V_per_m2": -4.37, "asymmetry": 0.01}}}, "ground_state": {"method": "r²SCAN", "program": "dft", "energy_above_hull_meV_per_atom": 122, "magnetic_order": "antiferromagnetic"}, "notes_on_the_results": {"notes": ["By Löwdin's projections, Co's d orbitals hold 7.73 electrons, and dxy + dx²−y² − (dxz + dyz)/2 − dz² is +0.58, with z along the axis of Vzz. These counts move charge from anions to cations, so they compare only between sites with like neighbours, and to about 0.03 electron. A positive imbalance makes Vzz more positive, but uneven p orbitals, which aren't counted, often outweigh it.", "At Ca, Zn and C, a coarser mesh of k-points may change the gradient by up to a quarter, or by 0.04 × 10²¹ V/m² where it is small."]}, "run_times": {"this_property": ["r²SCAN single point with electric field gradients, 2 runs (10 atoms, spin-polarised): 49 s (1,000 k-points) and 79 s (2,112 k-points) on 16 vCPUs (Intel Xeon).", "r²SCAN single point (10 atoms, 480 k-points, spin-polarised): 28 s on 16 vCPUs (Intel Xeon).", "Together these used 42 vCPU-minutes."]}}